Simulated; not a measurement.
{"title": "CH₃* + H* → CH₄(g), at two top atoms that face each other across a trough (In–CH₃ and As–H) on InAs(110)", "sort": "recombinative desorption", "process": "epitaxy on InAs from the vapour, or its doping, pretreatment or contamination", "equation": "CH₃* + H* → CH₄(g)", "surface": "InAs(110): unreconstructed, and the face of cleavage rather than the usual one of growth. It is clean but for the reacting site. The site is two top atoms that face each other across a trough (In and As), of which the first bears CH₃ and the second H. In the equation, * marks a group on the surface.", "series": [{"series": "recombinative desorption, as the crystal changes (reaction: CH₃* + H* → CH₄(g); face: (110); cover of the other sites: none; site: two top atoms that face each other across a trough)", "what_changes": "the crystal", "here": "InAs, at two top atoms that face each other across a trough (In–CH₃ and As–H)"}, {"series": "recombinative desorption, as the reaction changes (crystal: InAs; face: (110); cover of the other sites: none; site: two top atoms that face each other across a trough)", "what_changes": "the reaction", "here": "CH₃* + H* → CH₄(g), at two top atoms that face each other across a trough (In–CH₃ and As–H)"}, {"series": "recombinative desorption, as the site changes (reaction: CH₃* + H* → CH₄(g); crystal: InAs; face: (110); cover of the other sites: none)", "what_changes": "the site", "here": "at two top atoms that face each other across a trough (In–CH₃ and As–H)"}], "method": {"slab": "The slab has 5 atomic layers, and was built at the bulk's r²SCAN+rVV10 lattice constants. Its lowest layer is held, as is the underside's ending of H. The top's reconstruction and cover were chosen, and weren't tested against others. For this record DFT relaxed all but the 24 held atoms of the slab's 77 (In₃₀As₃₀CH₁₆), in a periodic cell of 12.90 by 12.17 Å at 90° (1.57 nm²) that is 25 Å high.", "dft": "Plane-wave PAW DFT in our DFT code, with a cutoff of 510 eV (around which the plane waves fade out), a 2×2 mesh of k-points shifted from Γ by 0.5 and 0.5 of a step, Gaussian smearing of 0.02 eV and a dipole correction. Each gas is one molecule in a box, at the same cutoff. Structures were converged on r²SCAN+rVV10's own forces, to 0.03 eV/Å unless a doubt says otherwise, by our optimiser, in which a learned potential only chooses the next point. Each energy is then a single point with a search for lower electronic states, magnetic ones included. The values in HSE06-D3(BJ), rev-vdW-DF2, RPBE and ωB97M-V are such single points on r²SCAN+rVV10's structures, and not those methods' own minima or saddles. RPBE has no dispersion term, so can put a state that dispersion binds, as it does a large adsorbed molecule, far too high.", "search": "Paths were searched with the potential PET-MAD (PET-MAD-S 1.6, learned from r²SCAN without spin), with D3(BJ) added. From 1 choice of reacting atoms it relaxed 95 poses with the bonds half made, tried to climb from 1 of them to saddles, and drove the bonds from 10 other starts, and found 10 paths, repeats included. One of the lowest paths was then tried in DFT. Each saddle has a negative curvature in DFT, and was followed down on both sides. A lower path, or another reaction altogether, may exist.", "zero_point_terms": "They are harmonic, from the vibrations of 13 atoms at and around the reacting bonds, with all the others held. Each is for r²SCAN+rVV10's own states, and needn't suit a method whose value is between others.", "warnings": "The optimiser's points go through the program's interface for dynamics, which can warn of a trajectory's energy whenever the search jumps to an unrelated structure. A real change of electronic state at a given structure shows against its single point, and is then listed as a doubt."}, "known_errors": ["This sort of step missed our check against measurements. Against 6 measured barriers to the desorption of H₂ from Si, Ge and diamond, and of HCl and HBr from Ge, with zero-point terms added and the lowest of our mechanisms for each, r²SCAN+rVV10 was off by 0.33 eV on average (15% of their mean size), and too high in 4. On the same structures the error was 0.34 eV (15%) in HSE06-D3(BJ), 0.43 eV (19%) in rev-vdW-DF2, 0.49 eV (21%) in RPBE. Of 8 differences over 0.3 eV between those cases, r²SCAN+rVV10 had the right sign in 8, and was off by 0.63 eV (39%) on average. Most of the references rest on desorption peaks with an assumed prefactor, and are uncertain by about 15%. The largest misses, on diamond, are each for one mechanism. ", "In 94 random steps of this kind, a second search with two to four times the tries found a path more than 0.1 eV lower, or one with no barrier, in 6, where barriers averaged 1.0 eV. Six slower ones hadn't ended, and neither search can find a mechanism that wasn't among its routes.", "On our structures, mostly of non-metals, VASP's single points repeated 133 of r²SCAN+rVV10's barriers to 0.008 eV on average (1% of their mean size), and 159 reaction energies to 0.012 eV (1%). A finer k-mesh moved such values by under 0.01 eV on average (under 1%), and by 0.17 eV at most.", "Energies are electronic ones, extrapolated to no smearing, with no zero-point, thermal or entropy terms and no spin–orbit coupling. They hold for this slab and coverage, and the slab's size wasn't varied for this case."], "reacting_bonds": {"site_and_mechanism": "the two groups join and leave", "bonds_to_form": ["C74–H73"], "bonds_to_break": ["In8–C74", "As10–H73"]}, "outcome": "One saddle was found on the path.", "values": [{"quantity": "barrier", "definition": "The energy of the saddle less that of the surface before the step.", "eV": {"r²SCAN+rVV10": 0.9, "HSE06-D3(BJ)": 0.98, "rev-vdW-DF2": 0.87, "RPBE": 1.01, "ωB97M-V": 1.26}, "agreement": "The slab's 4 methods with dispersion span 0.39 eV, or 43% of r²SCAN+rVV10's value.", "zero_point_term_to_add_eV": {"r²SCAN+rVV10": -0.05}}, {"quantity": "reverse barrier", "definition": "The energy of the saddle less that of the path's end.", "eV": {"r²SCAN+rVV10": 1.9, "HSE06-D3(BJ)": 1.99, "rev-vdW-DF2": 1.87, "RPBE": 2.09, "ωB97M-V": 2.26}, "agreement": "The slab's 4 methods with dispersion span 0.39 eV, or 21% of r²SCAN+rVV10's value.", "zero_point_term_to_add_eV": {"r²SCAN+rVV10": -0.13}}, {"quantity": "reaction energy", "definition": "The energy of the products apart less that of the surface before the step. It's negative where the step releases energy. The surface after is the lowest of 2 relaxed forms.", "eV": {"r²SCAN+rVV10": -0.81, "HSE06-D3(BJ)": -0.77, "rev-vdW-DF2": -0.86, "RPBE": -1.21, "ωB97M-V": -0.77}, "agreement": "The slab's 4 methods with dispersion agree on the sign, and span 0.09 eV, or 11% of r²SCAN+rVV10's value. RPBE, without dispersion, has the same sign as r²SCAN+rVV10.", "zero_point_term_to_add_eV": {"r²SCAN+rVV10": 0.06}}, {"quantity": "reaction energy before anything leaves", "definition": "The energy of the path's end less that of the surface before the step.", "eV": {"r²SCAN+rVV10": -1.01, "HSE06-D3(BJ)": -1.01, "rev-vdW-DF2": -1.01, "RPBE": -1.09, "ωB97M-V": -1.0}, "agreement": "The slab's 4 methods with dispersion agree on the sign, and span 0.01 eV, or 1% of r²SCAN+rVV10's value. RPBE, without dispersion, has the same sign as r²SCAN+rVV10.", "zero_point_term_to_add_eV": {"r²SCAN+rVV10": 0.08}}, {"quantity": "desorption energy of what leaves", "definition": "The energy of the products apart less that of the path's end. It includes the surface's relaxation afterwards, and no barrier to it was searched for.", "eV": {"r²SCAN+rVV10": 0.2, "HSE06-D3(BJ)": 0.24, "rev-vdW-DF2": 0.14, "RPBE": -0.12, "ωB97M-V": 0.23}, "agreement": "The slab's 4 methods with dispersion agree on the sign, and span 0.10 eV, or 50% of r²SCAN+rVV10's value. RPBE, without dispersion, has the opposite sign to r²SCAN+rVV10.", "zero_point_term_to_add_eV": {"r²SCAN+rVV10": -0.02}}], "rate_constants": {"about": "log₁₀ of rates in s⁻¹ over one saddle at one site, by harmonic transition-state theory. Each takes its method's energies, and r²SCAN+rVV10's quantum vibrations of the atoms that the zero-point terms cover, with those under 50 cm⁻¹ raised to that. The spread is that of the methods with dispersion. It isn't the whole error, since tunnelling, other paths, anharmonic motion and the other atoms' entropy are left out. None is given where a barrier is too low for the theory, or from a molecule that the method binds by under 3kT. They haven't been checked against measurements, and aren't rates of growth or etching.", "tables": [{"of": "From the surface before the step over the saddle.", "rates": [{"celsius": 400, "log10_per_second": {"r²SCAN+rVV10": 5.6, "HSE06-D3(BJ)": 5.0, "rev-vdW-DF2": 5.8, "RPBE": 4.8, "ωB97M-V": 2.9}, "spread_in_decades": 2.9}, {"celsius": 550, "log10_per_second": {"r²SCAN+rVV10": 6.8, "HSE06-D3(BJ)": 6.2, "rev-vdW-DF2": 7.0, "RPBE": 6.1, "ωB97M-V": 4.5}, "spread_in_decades": 2.5}, {"celsius": 700, "log10_per_second": {"r²SCAN+rVV10": 7.6, "HSE06-D3(BJ)": 7.1, "rev-vdW-DF2": 7.7, "RPBE": 7.0, "ωB97M-V": 5.7}, "spread_in_decades": 2.0}]}, {"of": "Backwards from the path's end over the saddle. The molecule can desorb instead, so this doesn't rank gases by how readily they react.", "rates": [{"celsius": 400, "log10_per_second": {"r²SCAN+rVV10": null, "HSE06-D3(BJ)": -3.5, "rev-vdW-DF2": null, "RPBE": null, "ωB97M-V": -5.5}}, {"celsius": 550, "log10_per_second": {"r²SCAN+rVV10": null, "HSE06-D3(BJ)": -1.0, "rev-vdW-DF2": null, "RPBE": null, "ωB97M-V": null}}]}]}, "states": {"about": "All of these are r²SCAN+rVV10's, unless a key names another method. An atom's number is its place in the cell, and a bonded neighbour is any atom within about 1.3 times the sum of the covalent radii, which at a saddle can be a mere contact. Energies count from the surface before the step, with any arriving gas far away. An imaginary wavenumber is from DFT's curvature along a direction that the optimiser's model gave, so its size is a lower limit. Stiff vibrations are the harmonic ones above 1300 cm⁻¹, of the atoms around the reacting bonds alone. A slab's gap and edges are those of the whole thin slab at its k-points, surface states and underside included, so they aren't the material's own. Those points omit Γ, so they can overstate even the slab's gap, and serve only to compare states. Where a molecule has no bound empty level, its LUMO is a state of its box. The dipole is the whole cell's, and is positive where its positive end is on top.", "in_order": [{"state": "the surface before the step", "is": "a minimum", "energy_eV": 0.0, "lengths_Å": {"C74–H73": 3.3, "In8–C74": 2.18, "As10–H73": 1.51}, "stiff_vibrations_per_cm": [1442, 1447, 2201, 3021, 3113, 3123], "bonded_neighbours_Å": {"In8": "C74 2.18, As5 2.68, As4 2.68, As20 2.70", "As10": "H73 1.51, In1 2.66, In2 2.66, In22 2.70", "H73": "As10 1.51", "C74": "H76 1.09, H77 1.09, H75 1.09, In8 2.18"}, "bader_charges_e": {"In8": 0.94, "As10": -0.38, "H73": -0.2, "C74": -0.36}, "gap_eV": {"r²SCAN+rVV10": 1.71, "HSE06-D3(BJ)": 2.07}, "band_edges_from_the_vacuum_eV": {"r²SCAN+rVV10": {"highest_filled": -5.29, "lowest_empty": -3.58}, "HSE06-D3(BJ)": {"highest_filled": -5.46, "lowest_empty": -3.39}}, "dipole_e_Å": 0.13}, {"state": "the path's start", "is": "a minimum", "energy_eV": 0.0, "lengths_Å": {"C74–H73": 3.34, "In8–C74": 2.18, "As10–H73": 1.51}}, {"state": "the saddle", "is": "a saddle", "energy_eV": 0.9, "lengths_Å": {"C74–H73": 1.61, "In8–C74": 2.39, "As10–H73": 1.73}, "angles_deg": {"In8–C74–H73": 141, "As10–H73–C74": 155}, "imaginary_wavenumber_per_cm": 1122, "stiff_vibrations_per_cm": [1352, 1406, 3063, 3241, 3246], "bonded_neighbours_Å": {"In8": "C74 2.39, As4 2.66, As5 2.66, As20 2.68", "As10": "H73 1.73, In2 2.62, In1 2.65, In22 2.70", "H73": "As10 1.73", "C74": "H77 1.08, H76 1.08, H75 1.08, In8 2.39"}, "bader_charges_e": {"In8": 0.87, "As10": -0.64, "H73": 0.09, "C74": -0.41}, "gap_eV": {"r²SCAN+rVV10": 1.75, "HSE06-D3(BJ)": 2.09}, "dipole_e_Å": 0.24}, {"state": "the path's end", "is": "a minimum", "energy_eV": -1.01, "lengths_Å": {"C74–H73": 1.09, "In8–C74": 3.3, "As10–H73": 3.35}, "stiff_vibrations_per_cm": [1323, 1339, 1546, 1552, 3010, 3104, 3126, 3153], "bonded_neighbours_Å": {"In8": "As20 2.61, As5 2.61, As4 2.61", "As10": "In1 2.61, In2 2.61, In22 2.66", "H73": "C74 1.09", "C74": "H73 1.09, H77 1.09, H76 1.09, H75 1.09"}, "bader_charges_e": {"In8": 0.77, "As10": -0.69, "H73": 0.02, "C74": -0.01}, "gap_eV": {"r²SCAN+rVV10": 1.8, "HSE06-D3(BJ)": 2.14}, "dipole_e_Å": 0.21}, {"state": "the surface after the step", "is": "a minimum", "bonded_neighbours_Å": {"In8": "As20 2.60, As5 2.61, As4 2.61", "As10": "In1 2.61, In2 2.61, In22 2.65"}, "bader_charges_e": {"In8": 0.74, "As10": -0.68}, "gap_eV": {"r²SCAN+rVV10": 1.79, "HSE06-D3(BJ)": 2.13}, "band_edges_from_the_vacuum_eV": {"r²SCAN+rVV10": {"highest_filled": -5.36, "lowest_empty": -3.57}, "HSE06-D3(BJ)": {"highest_filled": -5.51, "lowest_empty": -3.38}}, "dipole_e_Å": 0.12}, {"state": "the leaving gas", "is": "a molecule of CH₄", "lengths_Å": {"C74–H73": 1.09}, "bonded_neighbours_Å": {"H73": "C74 1.09", "C74": "H75 1.09, H76 1.09, H77 1.09, H73 1.09"}, "bader_charges_e": {"H73": -0.01, "C74": 0.02}, "homo_lumo_gap_eV": {"r²SCAN+rVV10": 9.74, "HSE06-D3(BJ)": 10.18}}]}, "structures": {"about": "Positions in Å of the reacting groups and the atoms that hold them, with the vacuum along +z. The slab is periodic in its plane, so two bonded atoms may be printed a cell apart. The minima and saddles are r²SCAN+rVV10's.", "the path's start": "In1 -0.26 11.78 15.50; In2 4.58 11.78 15.53; As4 2.17 4.21 16.33; As5 6.41 4.23 16.31; In8 4.28 5.85 16.18; As10 2.16 10.71 15.80; As20 4.32 7.39 13.96; In22 2.21 8.91 13.78; H73 2.16 9.78 16.99; C74 4.17 7.26 17.84; H75 4.90 8.06 17.71; H76 3.17 7.68 17.89; H77 4.38 6.74 18.78", "the saddle": "In1 -0.13 11.66 15.56; In2 4.46 11.71 15.52; As4 2.13 4.19 16.31; As5 6.40 4.32 16.36; In8 4.22 5.81 15.99; As10 2.20 10.50 16.07; As20 4.30 7.42 13.85; In22 2.22 9.01 13.82; H73 2.72 9.13 17.00; C74 3.47 7.72 17.22; H75 4.27 8.31 16.79; H76 2.57 7.50 16.66; H77 3.44 7.59 18.29", "the path's end": "In1 0.00 11.63 15.55; In2 4.30 11.63 15.56; As4 2.15 4.25 16.28; As5 6.45 4.25 16.28; In8 4.30 5.55 15.58; As10 2.15 10.34 16.28; As20 4.30 7.51 13.86; In22 2.15 9.04 13.96; H73 3.66 8.22 18.37; C74 4.43 7.45 18.27; H75 4.97 7.63 17.34; H76 3.96 6.47 18.29; H77 5.14 7.52 19.09"}, "run_times": ["relaxations with the learned potential PET-MAD and D3(BJ) (77 atoms): 38 s on 8 vCPUs (Intel Xeon).", "search for the step's paths with the learned potential PET-MAD and D3(BJ) (77 atoms): 908 s on 16 vCPUs (Intel Xeon).", "r²SCAN+rVV10 relaxation in our DFT code, with the learned potential PET-MAD choosing the steps, 3 runs (72 to 77 atoms): 108 to 222 s each on 16 vCPUs (Intel Xeon).", "r²SCAN+rVV10 single point in our DFT code, with a search for lower electronic states, 7 runs (72 to 77 atoms): 131 to 628 s each on 16 vCPUs (AMD EPYC, AMD EPYC 9755, Intel Xeon).", "r²SCAN+rVV10 search for saddles and their ends in our DFT code, with the learned potential PET-MAD choosing the steps (77 atoms): 528 s on 16 vCPUs (AMD EPYC).", "r²SCAN+rVV10 relaxation of a molecule in our DFT code, with the learned potential PET-MAD choosing the steps (5 atoms): 17 s on 8 vCPUs (AMD EPYC).", "r²SCAN+rVV10 single point of a molecule in our DFT code, with a search for lower electronic states (5 atoms): 23 s on 8 vCPUs (AMD EPYC).", "rev-vdW-DF2 single point of a molecule in our DFT code, with a search for lower electronic states (5 atoms): 13 s on 8 vCPUs (AMD EPYC).", "RPBE single point of a molecule in our DFT code, with a search for lower electronic states (5 atoms): 8 s on 8 vCPUs (AMD EPYC).", "HSE06-D3(BJ) single point of a molecule in our DFT code, with a search for lower electronic states (5 atoms): 14 s on 8 vCPUs (AMD EPYC).", "ωB97M-V single point of a molecule in our DFT code, with a search for lower electronic states (5 atoms): 35 s on 8 vCPUs (AMD EPYC).", "rev-vdW-DF2 single point in our DFT code, with a search for lower electronic states (77 atoms): 152 s on 16 vCPUs (Intel Xeon).", "RPBE single point in our DFT code, with a search for lower electronic states (77 atoms): 98 s on 16 vCPUs (AMD EPYC).", "HSE06-D3(BJ) single point in our DFT code, with a search for lower electronic states (77 atoms): 24 s on one H100.", "ωB97M-V single point in our DFT code, with a search for lower electronic states (77 atoms): 70 s on one H100.", "rev-vdW-DF2 single points on 3 structures in our DFT code, with a search for lower electronic states (77 atoms): 276 s on 16 vCPUs (AMD EPYC).", "RPBE single points on 3 structures in our DFT code, with a search for lower electronic states (77 atoms): 199 s on 16 vCPUs (AMD EPYC).", "HSE06-D3(BJ) single points on 3 structures in our DFT code, with a search for lower electronic states (77 atoms): 81 s on one H100.", "ωB97M-V single points on 3 structures in our DFT code, with a search for lower electronic states (77 atoms): 211 s on one H100.", "r²SCAN+rVV10 force constants by finite differences in our DFT code, 4 runs (72 to 77 atoms): 670 to 1,809 s each on 16 vCPUs (AMD EPYC, Intel Xeon).", "r²SCAN+rVV10 force constants by finite differences in our DFT code (5 atoms): 62 s on 8 vCPUs (AMD EPYC)."]}